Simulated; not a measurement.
{"formula": "CdS", "space_group": "P6_3mc", "property": "Bader charges", "method": {"name": "r²SCAN+rVV10, with Bader's analysis of the density", "program": "our DFT code", "known_error": "In our tests on over 100 crystals, our DFT code's and VASP's mean charges of an element differed by 0.01 e in the median, and by about 0.3 e at most, in perchlorates, where our DFT code's match a calculation with all the electrons."}, "notes": ["A Bader charge is not an oxidation state: in a salt it's usually smaller, and in an alloy it also counts how the atoms share the space.", "Our own script averages the atoms' charges, and gives any maximum of the density on a bond between two like atoms of a non-metal or metalloid to those atoms.", "The remaining notes are on the crystal's structure and ground state.", "A crystal with this formula and space group has been made, but this one began from another, predicted structure, and needn't have the same arrangement of atoms.", "The gap in r²SCAN+rVV10 is typically 20 to 30% too narrow, by our tests."], "structure": {"cell": {"a": 4.141, "c": 13.489}, "sites": [["Cd", "2a", 0, 0, 0], ["Cd", "2b", "1/3", "2/3", 0.2502], ["S", "2a", 0, 0, 0.188], ["S", "2b", "1/3", "2/3", 0.4382]], "relaxed_in": "r²SCAN+rVV10", "starting_structure": "a calculated one from the Alexandria database"}, "values": {"mean_charges_e": {"Cd": 0.94, "S": -0.94}, "mean_basin_volumes_Å3": {"Cd": 20.5, "S": 29.6}}, "ground_state": {"method": "r²SCAN+rVV10", "program": "our DFT code", "energy_above_hull_meV_per_atom": 0, "magnetic_order": "none"}, "run_times": {"this_property": ["Our DFT code, r²SCAN+rVV10 single point with Bader charges (8 atoms, 243 k-points): 15 s on 4 vCPUs (AMD EPYC)."]}}